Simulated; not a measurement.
{"material": "amorphous SiO₂/largely crystalline HfO₂ with an oxide layer of 75% Ta and 25% Gd", "family": "dipole layers between amorphous silica and largely crystalline hafnia", "design": {"dopant": "Gd", "codopant": "Ta", "share": 75}, "added_cations_1e14_per_cm2": {"Gd": 1.81, "Ta": 5.44}, "method": "Learned potentials made this structure. NEP89 quenched the two films, and PET-MAD relaxed them, and then, with every mass set to 25 u, melted the middle of the stack at 5000 K, held it at 3200 K for 4.5 ps, cooled it to 1400 K in 9 ps and then to 100 K, and relaxed it. r²SCAN in VASP at 420 eV (PAW, Γ point, dipole correction) then relaxed it for up to 12 steps, towards 0.12 eV/Å. Atoms tagged 0 stayed where the potentials put them, and those tagged 2 moved as one body. A threshold shift is the vacuum step of a blank, which is the same stack with a layer of HfO₂, less this stack's. The learned potential is poor for open 4f shells, so it melted Y in place of Gd, and only the DFT relaxation tells the two apart. There Gd is trivalent, with its 4f electrons held in the core, so their levels are left out of the gap. Our DFT code has no PAW file of Eu, Gd or Yb with 4f in the core, so VASP calculated these cells. The undoped ones are our DFT code's.", "check_against_measurements": "This method missed its check: for six elements, differences between mean shifts were 0.32 V off, where 0.25 was allowed and predicting no change gives 0.44. That supports a large change's direction, and not its size. The other quantities are unchecked. Measured with Gd alone, in other stacks: about −0.35 V from a cap of unknown dose, though +0.11 V without the gate's silicon overlayer (Caraveo-Frescas et al., Applied Physics Letters, 2012).", "limits": "There is no silicon channel, gate metal or fixed charge, and the layer was put at the interface by hand. The potentials have no explicit long-range electrostatics. PET-MAD's energies favour large dipoles more than r²SCAN's do, so it probably exaggerates differences between layers. The slab's free faces can set its gap. The melt's height is fixed by an assumed volume for each oxide, which the added thickness mostly repeats.", "note": "This is one small glass. Its step scatters from glass to glass by 0.6 to 1.2 V, depending on the layer, so only the mean of many is a prediction. A state's shares are of its weight inside VASP's PAW spheres, and another division would give other shares.", "zero_of_the_shifts": "The blank only adds HfO₂ to HfO₂, which should shift nothing, yet its vacuum step lies 0.26 ± 0.05 V from that of the stack with no layer, for an unknown cause. So the zero of these shifts is unsure by about that much, and those from the blank were mostly more negative than the measured ones. This layer's mean shift is negative from the blank and positive from the stack with no layer, so the calculation doesn't show which way it moves a threshold.", "threshold_shift_of_all_cells_V": {"mean": -0.2, "standard_error": 0.069, "cells": 125, "mean_from_the_stack_with_no_layer": 0.067}, "r2SCAN": {"vacuum_step_hafnia_less_silica_eV": -2.641, "slab_gap_eV": 2.899, "highest_filled_state_shares": {"O": 0.98, "Si": 0.02, "Hf": 0.0, "Gd": 0.0, "Ta": 0.0}, "lowest_empty_state_shares": {"O": 0.12, "Si": 0.0, "Hf": 0.19, "Gd": 0.01, "Ta": 0.68}, "threshold_shift_V": 1.258, "largest_force_left_eV_per_angstrom": 0.617, "dopants": {"Gd": {"effective_coordination_number": 4.93, "oxygen_bond_angstrom": 2.306, "share_of_its_oxygens_on_Si": 0.3, "share_of_its_oxygens_on_Hf": 0.3}, "Ta": {"effective_coordination_number": 4.77, "oxygen_bond_angstrom": 1.927, "share_of_its_oxygens_on_Si": 0.15, "share_of_its_oxygens_on_Hf": 0.54}}, "Si_O_Si_bridges": 46, "oxygens_on_one_Si": 5, "O_O_bonds": 0}, "structure_from_the_learned_potentials": {"cell_angstrom": [10.5, 10.5, 30.0], "elements": "O O O O O O O O Si O Si O O O Si O Si O O Si O Si O O Si Si Si O O O Si O O O Si O Si O O O Si O O O O O O O O Si Si Si Si O Si O O O O Si O O Si O Si O Si O O O Si Si Hf O O Hf Hf O O O O Hf O O O O O Hf O Hf O O O O Hf O O Hf O Hf O Hf O O O O O O Hf O O O O Hf Hf Hf O Hf O O Hf O O O Hf O Hf O O O Hf Hf O O Hf O Hf O O O Hf O Hf O O O O O Gd O O Gd O O O O Ta O O Ta O Ta Ta Ta O O O Ta O O", "tags": "00101010110110110010100000011110010101010110100010100010111100111010101121212222121221211112112121121212221122221211212211212212212211211112121111111111111111111111111111", "positions_angstrom": [[5.346, 7.885, 5.682], [6.791, 5.822, 6.082], [5.858, 10.357, 10.222], [0.037, 2.566, 6.898], [6.179, 6.088, 12.1], [3.437, 4.273, 8.317], [8.674, 5.64, 12.225], [1.665, 0.792, 5.93], [3.704, 9.073, 11.305], [6.589, 2.012, 10.395], [1.586, 2.216, 6.692], [7.316, 4.771, 10.156], [0.204, 9.291, 10.431], [2.336, 8.826, 7.428], [7.216, 0.667, 9.726], [1.845, 3.504, 10.194], [7.77, 0.373, 6.53], [4.191, 5.452, 6.058], [7.182, 3.565, 12.609], [1.474, 7.513, 7.904], [5.25, 1.708, 12.547], [8.383, 5.905, 6.352], [7.542, 0.557, 8.126], [5.347, 9.317, 7.878], [9.937, 8.491, 6.142], [5.214, 8.133, 8.993], [2.143, 9.734, 6.067], [0.217, 4.079, 12.092], [4.809, 8.302, 12.224], [3.875, 8.437, 9.818], [10.04, 0.131, 11.056], [5.153, 6.782, 8.077], [8.458, 3.424, 8.217], [1.751, 2.209, 12.632], [2.932, 2.97, 9.132], [3.74, 0.172, 11.383], [5.375, 6.476, 6.48], [7.372, 8.525, 12.506], [8.534, 5.994, 7.977], [2.259, 8.542, 11.802], [9.028, 3.075, 6.719], [7.632, 0.719, 12.87], [9.886, 5.074, 9.91], [8.937, 9.77, 6.231], [0.373, 6.813, 11.7], [9.098, 7.178, 5.605], [3.725, 9.862, 5.626], [1.899, 6.135, 7.125], [8.558, 0.118, 10.454], [8.52, 4.809, 9.087], [6.215, 7.678, 11.712], [2.922, 4.879, 6.886], [5.168, 9.394, 6.25], [10.449, 7.977, 7.596], [7.382, 9.762, 13.56], [0.84, 8.941, 5.363], [6.385, 7.793, 10.094], [0.125, 1.623, 10.689], [10.386, 0.007, 12.675], [0.964, 2.853, 11.348], [6.382, 10.398, 5.816], [2.355, 1.893, 8.078], [1.084, 7.99, 10.848], [4.102, 2.255, 9.978], [6.743, 2.091, 13.112], [8.192, 1.866, 6.022], [5.027, 1.224, 10.882], [2.261, 3.598, 6.094], [1.559, 7.261, 9.484], [8.988, 4.465, 5.867], [10.081, 5.437, 11.483], [7.28, 4.951, 11.771], [3.803, 2.438, 24.212], [9.16, 7.729, 20.803], [2.514, 4.192, 24.582], [2.67, 7.414, 17.105], [1.137, 4.19, 23.112], [0.015, 9.441, 22.816], [7.795, 5.934, 22.622], [7.789, 9.435, 22.621], [5.436, 6.544, 14.755], [3.8, 9.438, 24.213], [9.463, 2.371, 19.008], [5.268, 5.939, 22.814], [4.954, 7.688, 24.633], [5.178, 4.234, 17.263], [2.541, 9.439, 22.63], [5.35, 4.179, 19.28], [3.0, 5.67, 16.148], [0.108, 7.716, 19.177], [4.179, 3.446, 14.755], [7.759, 7.687, 24.574], [6.744, 2.47, 18.862], [8.879, 8.862, 18.616], [1.136, 7.691, 23.114], [6.688, 4.186, 20.916], [2.508, 0.689, 24.584], [2.698, 9.337, 20.472], [1.398, 2.408, 19.001], [3.805, 5.938, 24.21], [6.718, 0.762, 20.938], [6.388, 4.19, 23.107], [3.816, 0.505, 20.277], [10.2, 7.691, 24.637], [4.956, 4.189, 24.635], [2.511, 7.692, 24.586], [1.402, 4.176, 20.911], [3.932, 4.18, 20.871], [9.048, 9.438, 24.205], [2.545, 5.942, 22.629], [0.018, 2.441, 22.816], [5.264, 9.441, 22.817], [6.194, 9.483, 19.183], [9.05, 2.44, 24.206], [5.216, 7.676, 19.256], [2.843, 2.476, 20.516], [4.951, 0.69, 24.637], [5.354, 0.89, 18.848], [7.758, 0.691, 24.57], [10.198, 0.69, 24.634], [7.844, 9.352, 20.438], [4.229, 5.891, 19.129], [7.761, 4.192, 24.583], [6.632, 7.563, 20.864], [6.381, 0.69, 23.105], [7.792, 2.448, 22.622], [8.104, 5.982, 20.557], [0.02, 5.942, 22.821], [10.202, 4.188, 24.636], [1.349, 0.84, 21.003], [1.135, 0.69, 23.112], [9.05, 5.938, 24.208], [10.15, 2.081, 14.872], [7.364, 4.604, 15.987], [6.384, 7.69, 23.104], [1.361, 7.689, 20.885], [2.783, 5.909, 20.555], [6.962, 5.805, 18.749], [3.939, 7.745, 20.893], [2.543, 2.436, 22.63], [0.112, 4.213, 19.19], [5.265, 2.441, 22.816], [7.968, 2.417, 20.484], [0.8, 7.888, 17.26], [9.466, 6.022, 18.945], [5.884, 9.723, 14.329], [8.733, 7.186, 16.401], [8.519, 9.495, 14.7], [4.479, 1.253, 14.956], [1.5, 5.92, 18.94], [0.973, 9.708, 19.123], [8.444, 2.472, 16.152], [3.367, 8.587, 18.659], [9.202, 4.21, 20.65], [2.303, 0.593, 14.846], [4.166, 2.574, 19.01], [0.866, 1.134, 13.875], [5.057, 7.338, 17.213], [8.979, 0.486, 17.042], [8.268, 5.6, 17.207], [6.74, 9.084, 16.633], [5.26, 8.229, 15.529], [0.203, 0.901, 19.459], [8.53, 9.202, 16.622], [9.618, 4.231, 17.25], [4.924, 0.713, 16.995], [6.693, 2.087, 14.752], [4.644, 4.929, 15.679], [9.213, 0.492, 20.568], [3.44, 8.541, 15.59]]}, "structure_after_r2SCAN": {"cell_angstrom": [10.5, 10.5, 30.0], "elements": "O O O O O O O O Si O Si O O O Si O Si O O Si O Si O O Si Si Si O O O Si O O O Si O Si O O O Si O O O O O O O O Si Si Si Si O Si O O O O Si O O Si O Si O Si O O O Si Si Hf O O Hf Hf O O O O Hf O O O O O Hf O Hf O O O O Hf O O Hf O Hf O Hf O O O O O O Hf O O O O Hf Hf Hf O Hf O O Hf O O O Hf O Hf O O O Hf Hf O O Hf O Hf O O O Hf O Hf O O O O O Gd O O Gd O O O O Ta O O Ta O Ta Ta Ta O O O Ta O O", "tags": "00101010110110110010100000011110010101010110100010100010111100111010101121212222121221211112112121121212221122221211212211212212212211211112121111111111111111111111111111", "positions_angstrom": [[5.346, 7.885, 5.682], [6.791, 5.822, 6.082], [5.834, 10.381, 10.214], [0.037, 2.566, 6.898], [6.186, 6.154, 12.133], [3.437, 4.273, 8.317], [8.667, 5.635, 12.256], [1.665, 0.792, 5.93], [3.675, 9.097, 11.275], [6.591, 2.026, 10.407], [1.586, 2.216, 6.692], [7.317, 4.801, 10.172], [0.253, 9.401, 10.401], [2.336, 8.826, 7.428], [7.201, 0.68, 9.716], [1.867, 3.466, 10.234], [7.77, 0.373, 6.53], [4.191, 5.452, 6.058], [7.095, 3.632, 12.638], [1.474, 7.513, 7.904], [5.144, 1.788, 12.498], [8.383, 5.905, 6.352], [7.542, 0.557, 8.126], [5.347, 9.317, 7.878], [9.937, 8.491, 6.142], [5.214, 8.133, 8.993], [2.143, 9.734, 6.067], [0.29, 4.192, 12.131], [4.783, 8.354, 12.199], [3.864, 8.448, 9.802], [10.0, 0.173, 11.063], [5.153, 6.782, 8.077], [8.458, 3.424, 8.217], [1.655, 2.235, 12.725], [2.932, 2.97, 9.132], [3.709, 0.198, 11.377], [5.375, 6.476, 6.48], [7.326, 8.614, 12.533], [8.534, 5.994, 7.977], [2.243, 8.553, 11.795], [9.028, 3.075, 6.719], [7.539, 0.838, 12.906], [9.878, 5.061, 9.934], [8.937, 9.77, 6.231], [0.275, 6.922, 11.678], [9.098, 7.178, 5.605], [3.725, 9.862, 5.626], [1.899, 6.135, 7.125], [8.52, 0.112, 10.474], [8.52, 4.809, 9.087], [6.196, 7.732, 11.723], [2.922, 4.879, 6.886], [5.168, 9.394, 6.25], [10.449, 7.977, 7.596], [7.234, 9.868, 13.556], [0.84, 8.941, 5.363], [6.385, 7.825, 10.106], [0.026, 1.709, 10.786], [10.274, -0.004, 12.69], [0.949, 2.908, 11.401], [6.382, 10.398, 5.816], [2.355, 1.893, 8.078], [1.058, 8.051, 10.824], [4.119, 2.259, 9.934], [6.608, 2.179, 13.115], [8.192, 1.866, 6.022], [5.007, 1.244, 10.85], [2.261, 3.598, 6.094], [1.542, 7.281, 9.491], [8.988, 4.465, 5.867], [10.069, 5.493, 11.489], [7.259, 4.999, 11.782], [3.006, 2.181, 23.91], [8.406, 7.43, 20.555], [1.717, 3.934, 24.28], [1.981, 7.685, 16.578], [0.341, 3.933, 22.81], [-0.781, 9.184, 22.514], [6.998, 5.676, 22.32], [6.993, 9.178, 22.319], [4.957, 6.874, 14.623], [3.003, 9.181, 23.911], [8.622, 2.199, 18.676], [4.472, 5.682, 22.512], [4.157, 7.431, 24.331], [4.2, 4.108, 17.006], [1.745, 9.182, 22.328], [4.514, 3.913, 18.969], [2.484, 5.983, 15.798], [-0.6, 7.398, 19.009], [3.823, 3.687, 14.348], [6.963, 7.43, 24.272], [5.968, 2.226, 18.572], [8.206, 8.579, 18.447], [0.34, 7.434, 22.812], [5.871, 3.927, 20.63], [1.712, 0.432, 24.282], [1.866, 9.154, 20.231], [0.571, 2.152, 18.67], [3.009, 5.681, 23.908], [5.915, 0.552, 20.652], [5.592, 3.933, 22.805], [3.061, 0.236, 19.997], [9.404, 7.434, 24.335], [4.159, 3.932, 24.333], [1.715, 7.434, 24.284], [0.572, 3.893, 20.627], [3.077, 3.886, 20.516], [8.252, 9.181, 23.903], [1.749, 5.685, 22.327], [-0.779, 2.184, 22.514], [4.468, 9.184, 22.515], [5.499, 9.251, 18.948], [8.253, 2.183, 23.904], [4.397, 7.508, 19.058], [2.015, 2.158, 20.19], [4.155, 0.433, 24.335], [4.642, 0.635, 18.608], [6.962, 0.434, 24.268], [9.402, 0.432, 24.332], [7.112, 9.089, 20.174], [3.551, 5.701, 18.965], [6.964, 3.935, 24.281], [5.862, 7.308, 20.593], [5.585, 0.433, 22.803], [6.995, 2.19, 22.32], [7.294, 5.713, 20.266], [-0.776, 5.684, 22.519], [9.406, 3.931, 24.334], [0.575, 0.582, 20.685], [0.338, 0.433, 22.81], [8.253, 5.68, 23.906], [9.743, 2.043, 14.868], [6.243, 4.862, 15.684], [5.587, 7.433, 22.802], [0.592, 7.384, 20.669], [2.022, 5.674, 20.274], [6.211, 5.497, 18.466], [3.106, 7.547, 20.642], [1.747, 2.179, 22.328], [-0.68, 3.979, 18.975], [4.469, 2.184, 22.515], [7.168, 2.183, 20.204], [-0.038, 7.93, 16.918], [8.682, 5.764, 18.673], [5.718, 9.876, 14.242], [8.238, 6.906, 16.067], [8.394, 9.68, 14.723], [4.099, 1.448, 14.727], [0.662, 5.664, 18.734], [0.189, 9.348, 19.034], [8.088, 1.977, 16.208], [2.543, 8.395, 18.394], [8.399, 3.961, 20.396], [1.925, 0.697, 15.0], [3.384, 2.256, 18.695], [0.592, 1.222, 13.901], [4.464, 7.442, 17.054], [9.204, 0.113, 17.185], [7.468, 5.429, 16.914], [6.635, 8.92, 16.448], [4.879, 8.495, 15.479], [-0.642, 0.612, 18.97], [8.47, 8.794, 16.474], [8.705, 3.996, 16.908], [4.519, 0.341, 16.69], [6.392, 2.151, 14.752], [4.175, 5.093, 15.441], [8.391, 0.28, 20.18], [2.998, 8.821, 15.337]]}, "run_times": ["melt and quench of 2 cells with the learned potential PET-MAD, 64 runs (170 atoms): 2,797 to 6,468 s each on 4 vCPUs (AMD EPYC, Intel Xeon).", "r²SCAN relaxation in VASP, 127 runs (170 atoms): 1,144 to 11,300 s each on 16 vCPUs (AMD EPYC, Intel Xeon).", "HSE06 single point in VASP, 4 runs (170 atoms): 1,618 to 2,633 s each on 16 vCPUs (AMD EPYC)."]}